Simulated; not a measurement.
{"formula": "SrTb2O4", "space_group": "Pnma", "property": "elastic stiffness", "method": {"name": "r²SCAN, from the stresses under strains of about 1% with the atoms relaxed, at 0 K", "program": "our DFT code", "known_error": "In our tests of r²SCAN on semiconductors and insulators without moments, the bulk modulus was typically 6% from the measured one (167 crystals), and the shear modulus 4%, mostly too high (57)."}, "notes": ["The constants are the independent ones, in Voigt's notation, with x along a and y in the plane of a and b.", "The first three moduli are a polycrystal's, as Hill's means of Reuss's and Voigt's bounds, and they give the sound speeds and the Debye temperature. The hydrostatic bulk modulus is a single crystal's, in the limit of zero pressure. The minimum conductivity is Cahill's estimate of what vibrations alone would carry in the same solid fully disordered, at high temperature, and isn't the crystal's.", "An elastically stable crystal can still have unstable vibrations.", "With 4f held in the core, any softening from those electrons' order or their response to a strain is left out. In our tests on 19 such crystals of trivalent lanthanides, eight of them elements, the bulk modulus was typically 4% from the measured one.", "The remaining notes are on the crystal's structure and ground state.", "Tb is calculated as trivalent, with its 4f electrons held in the core, so their moment and levels are left out. Its PAW file is pslibrary's, regenerated with an added f projector that was set by agreement with VASP.", "Tb's filled 4f level can really lie above the anions' bands, and narrow the gap greatly.", "The gap in r²SCAN is usually too narrow, unless a real 4f level lies inside it."], "values": {"bulk_modulus_GPa": 117, "shear_modulus_GPa": 66.5, "young_modulus_GPa": 168, "poisson_ratio": 0.26, "elastically_stable": true, "elastic_constants_GPa": {"C11": 156, "C12": 75.3, "C13": 54.1, "C22": 279, "C23": 90.5, "C33": 224, "C44": 72.3, "C55": 59.7, "C66": 59.1}, "density_g_per_cm3": 7.53, "hydrostatic_bulk_modulus_GPa": 112, "bulk_modulus_bounds_GPa": [112, 122], "shear_modulus_bounds_GPa": [65.4, 67.5], "universal_anisotropy_index": 0.25, "bulk_over_shear_modulus": 1.76, "young_moduli_along_x_y_z_GPa": [131, 223, 189], "linear_compressibilities_along_x_y_z_per_TPa": [4.8, 1.4, 2.73], "longitudinal_sound_speed_km_per_s": 5.23, "transverse_sound_speed_km_per_s": 2.97, "mean_sound_speed_km_per_s": 3.3, "debye_temperature_K": 401, "minimum_lattice_thermal_conductivity_W_per_m_K": 1.0}, "structure": {"cell": {"a": 10.082, "b": 3.433, "c": 11.969}, "sites": [["Sr", "4c", 0.2486, 0.25, 0.1494], ["Tb", "4c", 0.0799, 0.25, 0.3885], ["Tb", "4c", 0.0756, 0.25, 0.8885], ["O", "4c", 0.0734, 0.25, 0.5784], ["O", "4c", 0.287, 0.25, 0.8229], ["O", "4c", 0.3722, 0.25, 0.5191], ["O", "4c", 0.4878, 0.25, 0.2837]], "relaxed_in": "r²SCAN", "starting_structure": "a measured one from the Crystallography Open Database"}, "ground_state": {"method": "r²SCAN", "program": "our DFT code", "energy_above_hull_meV_per_atom": 0, "magnetic_order_without_4f_moments": "none"}, "run_times": {"this_property": ["Our DFT code, r²SCAN relaxation in a fixed cell for the elastic constants, 7 runs (28 atoms, 60 k-points): from 20 s (3 steps) to 34 s (5 steps) on 16 vCPUs (AMD EPYC), summing to 3.2 min."]}}